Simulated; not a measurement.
{"formula": "CeTe3", "space_group": "Cmcm", "property": "relaxed structure and ground state", "method": {"name": "PBEsol", "program": "dft", "in_general": "The crystal is relaxed with density functional theory in a plane-wave PAW code, using PBEsol, a GGA functional, with spin. DFT starts from a learned potential's guess (PET-MAD or PET-OMat) where that lies near the starting structure, and from the starting structure too where the guess goes far. A few collinear magnetic orders are tried wherever a moment survives, and the relaxation keeps the starting symmetry unless such an order lowers it. All this is at 0 K, for perfectly ordered crystals, without zero-point energy, spin–orbit coupling, a Hubbard U or long-range dispersion forces.", "caveats": ["The ground state's runs didn't search the filling of the open d or f shell, so a state of lower energy, perhaps with a gap, may have been missed."]}, "notes": ["Ce's 4f electrons are in the valence. Functionals often place such levels poorly, and we haven't tested PBEsol on them."], "structure": {"cell": {"a": 4.357, "b": 25.209, "c": 4.356}, "sites": [["Ce", "4c", 0, 0.168, 0.25], ["Te", "4c", 0, 0.2964, 0.25], ["Te", "4c", 0, 0.5727, 0.25], ["Te", "4c", 0, 0.9275, 0.25]], "relaxed_in": "PBEsol", "starting_structure": "a calculated one from the Materials Project", "before_relaxation": {"space_group": "Cmcm", "cell": {"a": 4.391, "b": 26.255, "c": 4.393}, "sites": [["Ce", "4c", 0, 0.1689, 0.25], ["Te", "4c", 0, 0.2951, 0.25], ["Te", "4c", 0, 0.5741, 0.25], ["Te", "4c", 0, 0.9261, 0.25]]}}, "values": {"volume_Å3_per_atom": 29.9, "density_g_per_cm3": 7.26, "formation_energy_eV_per_atom": -0.964, "band_gap_eV": 0.0, "magnetic_order": "antiferromagnetic", "net_spin_moment_μB_per_formula_unit": 0.0, "largest_atomic_spin_moment_μB": 0.61}, "notes_on_the_results": {"notes": ["Relaxed CeTe₃: space group Cmcm, 8 atoms in the primitive cell, 29.90 Å³ per atom, 7.26 g/cm³", "Neighbours: Ce has 9 Te (4 at 3.21, 3 at 3.24 and 2 at 3.25 Å). Te1 has 5 Ce (4 at 3.21 and 1 at 3.24 Å). Te2 has 4 Te at 3.08 Å and 2 Ce at 3.24 Å. Te3 has 4 Te at 3.08 Å and 2 Ce at 3.25 Å.", "The strongest bonds, judged by their lengths, form layers, and the shortest contact between those is Te–Te at 4.25 Å.", "Formation energy: −0.964 eV per atom, from fcc Ce (space group Fm-3m) and trigonal Te (space group P3_121).", "Magnetism: undecided, since the lowest states are too close to rank with confidence. One has a net moment of 0.6 μB per formula unit, and the results here are for another, which is antiferromagnetic, with no net moment. Spins are parallel out to 4.36 Å, and opposed in all of the Ce–Ce pairs at 5.16 Å and in none at 6.16 Å. The spins form (010) layers 4.1 to 8.5 Å apart, two up and two down. The pairs that Te bridges at over 140° are Ce–Te–Ce at 6.16 Å (148°), all parallel. The moments within atomic spheres, whose radii are about 0.4 of each atom's shortest bond and so grow with it, are Ce ±0.61 μB.", "This is the lowest state found from ten collinear starts. On the structure relaxed from parallel spins, rougher runs with fewer k-points give the states these energies in meV per Ce, by the share of Ce–Ce pairs that are opposed: this order (none at 4.36 Å, all at 5.16 Å, none at 6.16 Å and none at 8.72 Å), −2.2; none at 4.36 Å, all at 5.16 Å, none at 6.16 Å and all at 8.72 Å, −0.2; parallel, 0; none at 4.36 Å, none at 5.16 Å, none at 6.16 Å and all at 8.72 Å, +2.0; half at 4.36 Å, half at 5.16 Å, all at 6.16 Å and half at 8.72 Å, +15.3. With each relaxed and with the full k-points, this state lies 2.0 meV per Ce below parallel spins. The list leaves out further states, from +3.7 up.", "Band gap (PBEsol): none, so it is a metal. The density of states at the Fermi level, averaged over about 0.1 eV, is 1.53 per eV per atom."]}, "run_times": {"this_calculation": ["PBEsol single point, 9 runs: from 8 s (8 atoms, 128 k-points, light settings) to 2.0 min (8 atoms, 384 k-points, spin-polarised, light settings) on 4 vCPUs (AMD EPYC), summing to 11 min.", "PBEsol single point, 5 runs (16 atoms, spin-polarised, light settings): from 44 s to 2.6 min (both of those: 80 k-points) on 16 vCPUs, summing to 7.7 min.", "PBEsol single point (32 atoms, 96 k-points, spin-polarised, light settings): 3.9 min on 32 vCPUs (Intel Xeon).", "PBEsol relaxation, 4 runs (spin-polarised): from 93 s (8 atoms, 144 k-points, 7 steps) to 7.6 min (16 atoms, 192 k-points, 4 steps) on 16 vCPUs (Intel Xeon), summing to 16 min.", "PBEsol single point with band energies, 2 runs (16 atoms, 192 k-points, bands at 116 k-points, spin-polarised): 3.8 to 4.3 min each on 16 vCPUs (Intel Xeon).", "Together these used 11 vCPU-hours."]}}